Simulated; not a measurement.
{"reaction": "TeH(OtBu) → Te + tBuOH", "what": "Reductive elimination of H–OtBu from (tert-butoxo)hydridotellurium, in the gas", "ligands": {"OtBu": "tert-butoxo"}, "about": "Each species is calculated as one uncharged molecule in vacuum, in its lowest form found, whatever its form in a real solid, liquid or vapour. Molecules are chosen to fill series, and some have never been made.", "series": ["Reductive elimination of H–OtBu from MH(OtBu), in the gas", "Reductive elimination of H–X from TeHX, in the gas"], "method": {"program": "The DFT code, in Gaussian basis sets, with all electrons and scalar relativity (X2C).", "structures": "Shapes, conformers and spins were searched with the learned potential OrbMol-v2. The lowest few of each spin were then relaxed in PBE0-D3(BJ), which also gave the harmonic vibrations. That used x2c-TZVPPall on C and H, and the energies' basis on other atoms.", "energies": "Single points on those structures, each with a search for lower electronic states, in x2c-TZVPPall (quadruple zeta from K on) with added diffuse functions, and with no counterpoise correction. Open shells are unrestricted, and so is a singlet where that lowers it. Each species has the spin that is lowest in ωB97M-V, which is the main method. ωB97M(2) is a double hybrid.", "CCSD(T)": "On restricted Hartree–Fock orbitals, in x2c-TZVPPall, plus MP2's change on going to x2c-QZVPPall with added diffuse functions. Hf to Hg instead have cc-pwCVTZ-PP and cc-pwCVQZ-PP, with core potentials. The valence is correlated, with any shells just under it, and the rest is frozen. It isn't extrapolated to a complete basis.", "thermal_terms": "An ideal gas at 1 bar, of rigid rotors with PBE0-D3(BJ)'s unscaled harmonic vibrations. The entropy of modes under about 100 cm⁻¹ is damped by Grimme's formula. Only one conformer counts, so entropies and free energies of floppy molecules are rough. All the methods share these terms, and the spin–orbit shift.", "charges_and_bond_orders": "Intrinsic charges and spin populations come from the DFT code's own form of intrinsic atomic orbitals, and bond orders are Wiberg–Mayer indices in similar orbitals.", "spin_orbit_coupling": "Only degenerate radicals' first-order lowering is counted, from their PBE0 orbitals, or for a free atom from the DFT code's built-in PBE atom."}, "check_against_measurements": "This reaction counts as unchecked, as the check had too few cases like it. On 16 measured enthalpies of reductive elimination (of H2, CH4, SiH4 or a halogen, mostly from groups 13 and 14), ωB97M-V is off by a mean of 11 kJ/mol (3.7%), and passes the marks that were set beforehand.", "check_of_the_search": "Of 139 random reactions that were searched again, with 2.5 times the effort and other random starts, 0 of 263 species and 2 of 32 saddles came out over 4 kJ/mol lower. The largest fall in a barrier was 41 kJ/mol (13%). The reaction enthalpies moved by a mean of 0.1 kJ/mol (0.04%). That leaves out 1 whose repeat hadn't ended.", "doubts": ["Te has a degenerate ground state, whose spin–orbit lowering (about 27 kJ/mol to first order) is treated only roughly, and may be missed in part or wholly. Every method shares that error."], "products_less_reactants": {"enthalpy_at_298_K_kJ_per_mol": {"ωB97M-V": 36.3, "PBE0-D3(BJ)": 45.3, "r²SCAN-D4": 46.8, "ωB97M(2)": 47.2, "CCSD(T)": 40.9}, "agreement": "The 5 values agree on its sign. They span 11 kJ/mol, or 30% of ωB97M-V's.", "its_parts_kJ_per_mol": {"ωB97M-V electronic energy": 51.8, "spin–orbit shift": -26.6, "PBE0-D3(BJ) zero-point energy": 9.7, "heating to 298 K": 1.4}, "PBE0-D3(BJ)_entropy_at_298_K_J_per_mol_K": 121, "ωB97M-V_Gibbs_energy_at_1_bar_kJ_per_mol": {"298 K": 0, "500 K": -25, "700 K": -49}, "D3(BJ)_dispersion's_part_of_PBE0's_value_kJ_per_mol": 11.6}, "barrier": {"path": "One step, in the reactant's spin, in which a hydrogen moves from the centre to the ligand, which leaves. No other mechanism was searched, and one may be faster. No saddle in the product's spin was searched, nor the crossing to it, so the real rate may be higher or lower by powers of ten.", "search": "It's the lowest found in 24 tries with the learned potential OrbMol-v2, refined in PBE0-D3(BJ). Only the potential's own saddle, which lies close by, was followed downhill to both sides.", "check_against_measurements": "This reaction counts as unchecked, as the check had too few cases like it. A check on 9 measured activation energies (of β-hydride elimination from alkyls of B, Al and Ga, and of the decay of SiH4, Si2H6 and GeH4) missed its marks, as only 5 gave a saddle in PBE0. With ωB97M-V added for such saddles, 9 of the same cases give one, and ωB97M-V is off by a mean of 10 kJ/mol (6.3%), and most on Si2H6, whose saddle lies under its products. Its changes between like molecules are 83% off, and too few are clear for a verdict.", "notes": ["The saddle is a singlet, and leads to products of that spin or to their complex. Reaching the triplet product needs a change of spin, and a saddle in that spin may lie lower."], "from_the_separate_reactants_to_the_saddle_without_tunnelling": {"enthalpy_at_298_K_kJ_per_mol": {"ωB97M-V": 162.5, "PBE0-D3(BJ)": 153.8, "r²SCAN-D4": 146.1, "ωB97M(2)": 156.8, "CCSD(T)": 153.6}, "agreement": "The 5 values agree on its sign. They span 16 kJ/mol, or 10% of ωB97M-V's.", "its_parts_kJ_per_mol": {"ωB97M-V electronic energy": 172.1, "spin–orbit shift": -3.9, "PBE0-D3(BJ) zero-point energy": -5.0, "heating to 298 K": -0.7}, "PBE0-D3(BJ)_entropy_at_298_K_J_per_mol_K": -4, "ωB97M-V_Gibbs_energy_at_1_bar_kJ_per_mol": {"298 K": 164, "500 K": 165, "700 K": 166}, "D3(BJ)_dispersion's_part_of_PBE0's_value_kJ_per_mol": -0.2}, "saddle_in_PBE0-D3(BJ)": {"imaginary_wavenumber_cm⁻¹": 1503, "breaking": [{"bond": "Te–H", "length_Å": 1.756, "order": 0.67}, {"bond": "Te–O", "length_Å": 2.14, "order": 0.8}], "forming": [{"bond": "O–H", "length_Å": 1.395, "order": 0.28}], "moving_hydrogen's_intrinsic_charge_e": 0.21, "centre's_intrinsic_charge_e": 0.07, "atoms_Å": "Te 0.000 0.000 0.000; H -1.636 -0.361 -0.524; C -2.110 1.730 -2.193; C -2.269 2.019 -0.712; C -3.724 2.303 -0.368; C -1.367 3.151 -0.268; O -1.961 0.852 0.084; H -2.401 2.604 -2.777; H -2.743 0.892 -2.492; H -1.073 1.486 -2.433; H -4.354 1.461 -0.655; H -4.066 3.192 -0.902; H -3.836 2.474 0.703; H -1.588 4.061 -0.829; H -0.319 2.895 -0.447; H -1.502 3.356 0.795"}}, "rates": {"method": "Transition-state theory for this one path, with no tunnelling or recrossing. It's capped where the step or its reverse would outrun the collisions of hard spheres 5 Å across. No saddle in the product's spin was searched, nor the crossing to it, so the real rate may be higher or lower by powers of ten. It's the forward rate alone, in the high-pressure limit, so a small molecule at a reactor's pressure can be far slower, and a surface far faster. The rates aren't checked against measurements, and an error of 10 kJ/mol changes one 8-fold at 300 °C. The methods share their entropies, whose error can be tenfold too, and isn't in the spread.", "200 °C": {"log10_of_the_rate_per_s": {"ωB97M-V": -5.2, "PBE0-D3(BJ)": -4.2, "r²SCAN-D4": -3.4, "ωB97M(2)": -4.5, "CCSD(T)": -4.2}, "spread_across_methods_in_powers_of_ten": 1.8, "in_ωB97M-V": {"set_by": "the saddle", "ΔH_kJ_per_mol": 162, "log10_of_the_prefactor_of_exp(−ΔH/RT)_per_s": 12.7}}, "300 °C": {"log10_of_the_rate_per_s": {"ωB97M-V": -2.0, "PBE0-D3(BJ)": -1.2, "r²SCAN-D4": -0.5, "ωB97M(2)": -1.5, "CCSD(T)": -1.2}, "spread_across_methods_in_powers_of_ten": 1.5, "in_ωB97M-V": {"set_by": "the saddle", "ΔH_kJ_per_mol": 161, "log10_of_the_prefactor_of_exp(−ΔH/RT)_per_s": 12.7}}, "400 °C": {"log10_of_the_rate_per_s": {"ωB97M-V": 0.3, "PBE0-D3(BJ)": 1.0, "r²SCAN-D4": 1.5, "ωB97M(2)": 0.7, "CCSD(T)": 1.0}, "spread_across_methods_in_powers_of_ten": 1.3, "in_ωB97M-V": {"set_by": "the saddle", "ΔH_kJ_per_mol": 160, "log10_of_the_prefactor_of_exp(−ΔH/RT)_per_s": 12.7}}}, "species": [{"species": "TeH(OtBu)", "name": "(tert-butoxo)hydridotellurium", "formula": "C4H10OTe", "spin": "singlet", "starts_relaxed": {"by the learned potential": 32, "by DFT, until clearly higher": 1}, "in_PBE0-D3(BJ)": {"bonds_to_the_centre": [{"ligand": "H", "count": 1, "distances_Å": {"Te–H": 1.668}, "bond_order": 0.96, "relaxed_force_constant_N_per_m": 259, "ligand's_intrinsic_charge_e": -0.04}, {"ligand": "OtBu", "count": 1, "distances_Å": {"Te–O": 1.958}, "bond_order": 0.82, "relaxed_force_constant_N_per_m": 308, "ligand's_intrinsic_charge_e": -0.41}], "angles_degrees": {"H–Te–O": [96]}, "centre's_charge_e": {"intrinsic": 0.44, "Bader": 0.78}, "dipole_moment_D": 1.36, "highest_filled_level_eV": -6.19, "orbital_gap_eV": 4.69, "zero_point_energy_kJ_per_mol": 346.5, "entropy_at_298_K_J_per_mol_K": 386, "strongest_harmonic_infrared_bands_[cm⁻¹,km/mol]": [[915, 43], [1207, 104], [1389, 52], [2103, 64], [3140, 63]], "atoms_Å": "Te 0.000 0.000 0.000; H -0.318 -1.013 -1.286; C -1.802 1.726 -2.311; C -1.970 2.067 -0.841; C -3.418 2.420 -0.535; C -1.047 3.201 -0.433; O -1.737 0.904 -0.023; H -2.059 2.584 -2.934; H -2.451 0.893 -2.585; H -0.768 1.451 -2.531; H -4.074 1.592 -0.805; H -3.720 3.304 -1.098; H -3.539 2.624 0.529; H -1.269 4.103 -1.006; H -0.003 2.936 -0.617; H -1.169 3.426 0.628"}}, {"species": "Te", "name": "tellurium atom", "formula": "Te", "spin": "triplet", "⟨S²⟩_in_ωB97M-V": 2.003, "spins_tried": ["singlet", "triplet"], "electronic_energies_of_other_low_spins_over_this_one_kJ_per_mol": {"broken-symmetry singlet (a mixture of spins, with ⟨S²⟩ = 1.01 in ωB97M-V)": {"ωB97M-V": 29.7, "PBE0-D3(BJ)": 32.4, "r²SCAN-D4": 31.2, "ωB97M(2)": 35.5}}, "in_PBE0-D3(BJ)": {"centre's_intrinsic_spin_population": 2.0, "dipole_moment_D": 0.0, "highest_filled_level_eV": -6.29, "orbital_gap_eV": 2.26, "zero_point_energy_kJ_per_mol": 0.0, "entropy_at_298_K_J_per_mol_K": 183, "atoms_Å": "Te 0.000 0.000 0.000"}}, {"species": "tBuOH", "name": "tert-butanol", "formula": "C4H10O", "smiles": "CC(C)(C)O", "spin": "singlet"}], "run_times": ["search over shapes, conformers and spins, with the learned potential OrbMol-v2, 2 runs (15 to 16 atoms): 28 to 95 s each on 4 vCPUs (AMD EPYC).", "PBE0-D3(BJ) relaxations and vibrations, in the DFT code (16 atoms): 130 s on 8 vCPUs (AMD EPYC).", "single points in four functionals, with PBE0's charges and bond orders, in the DFT code, 2 runs (16 atoms): 174 to 197 s each on 8 vCPUs (AMD EPYC).", "PBE0-D3(BJ) relaxations and vibrations, in the DFT code, 2 runs (1 to 15 atoms): 30 to 31 s each on 4 vCPUs (AMD EPYC).", "single points in four functionals, with PBE0's charges and bond orders, in the DFT code, 3 runs (1 to 15 atoms): 12 to 38 s each on 4 vCPUs (AMD EPYC).", "PBE0 single points without and with spin–orbit coupling, in the DFT code, 4 runs (1 to 16 atoms): 5 to 28 s each on 4 vCPUs (AMD EPYC).", "CCSD(T) in a triple-zeta basis, and MP2 in a quadruple-zeta one, in the DFT code, 3 runs (15 to 16 atoms): 28 to 182 s each on 16 vCPUs (AMD EPYC).", "CCSD(T) in a triple-zeta basis, and MP2 in a quadruple-zeta one, in the DFT code (1 atoms): 10 s on 4 vCPUs (AMD EPYC).", "search for the saddle point, with the learned potential OrbMol-v2 (16 atoms): 181 s on 4 vCPUs (AMD EPYC).", "PBE0-D3(BJ) saddle search and vibrations, in the DFT code (16 atoms): 92 s on 8 vCPUs (AMD EPYC)."]}